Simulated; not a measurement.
{"material": "amorphous B₀.₈Hf₀.₂O₁.₆ on GaN", "family": "amorphous insulators on GaN and silicon carbide", "design": {"channel": "GaN", "host": "B", "guest": "Hf", "share": 0.2, "nitrogen": 0}, "what": "one cell of amorphous B₀.₈Hf₀.₂O₁.₆", "formula": "Hf9B36O72", "method": "Quenched from the melt with the learned potential PET-MAD, which also gave the vibrations, and relaxed with its cell in r²SCAN (our DFT code). The gap with vibrations is from one snapshot, so its difference from the gap at rest is noisy. A gap is at Γ. It passes over one filled level for every 20 anions, and up to as many empty ones that are spread over fewer than ten atoms. The optical permittivity is from r²SCAN in VASP.", "check_against_measurements": {"summary": "Barriers for holes were compared with 18 photoemission values from three groups, mostly of simple oxides on GaN. A change of insulator within one group's values was 0.63 eV off, against 1.03 eV for predicting no change, but among the metal oxides alone it was hardly better than predicting no change. Barriers for electrons failed the same check (1.6 eV off, no better than no change), and oxynitrides, the interface's own dipole and the other properties are unchecked.", "properties": {"barrier for holes": {"bar": "missed, with an error in a change of 0.63 eV, where 0.5 was allowed and predicting no change gives 1.03", "least_change_taken_as_resolved": "0.65 eV"}}, "failed": {"barrier for electrons": "an error in a change of 1.63 eV, against a bar of 0.50 and 1.60 for predicting no change"}}, "known_limit": "Against 12 measured cases on GaN and SiC, ten of this method's conduction edges were within about 0.8 eV, as often high as low. MgO's was about 3 eV too low, and that of an oxide of Al and Ti 1.5 eV too high. So a change in the barrier for electrons between insulators was no better than predicting none.", "caveats": ["By our own rule, a cell is partly crystallised if its cations' strongest Bragg peak is over half a perfect crystal's. Glassy ones have 0.15 to 0.4 of it, and some lie between.", "The hybrid's gaps of these glasses can miss those of real films by about 2 eV either way. Silica's is 9.9 eV against a measured 8.9 (Afanas'ev and Stesmans, 2000), and MgO's barriers on GaN are 2.3 eV for holes and 0.1 for electrons, against a measured 1.2 and 2.8 (Supardan and colleagues, 2019)."], "quench_ps": 14.1, "partly_crystallised": false, "density_g_cm3": 3.218, "optical_permittivity_zz": 2.346, "gap_ev": {"r2scan": 5.816, "hse06": 6.674, "dielectric_dependent_pbe0": 9.239, "dielectric_dependent_pbe0_with_vibrations": 8.927}, "cations": {"B": {"anions_around": 3.0, "median_bond_angstrom": 1.366}, "Hf": {"anions_around": 5.667, "median_bond_angstrom": 2.029}}, "largest_force_left_ev_angstrom": 0.043, "structure_from_learned_potential": {"lattice_angstrom": [[11.804, 0.0, 0.0], [0.0, 11.804, 0.0], [0.0, 0.0, 11.804]], "sites_fractional": [["O", 0.2788, 0.6136, 0.7857], ["B", 0.5852, 0.0359, 0.1625], ["O", 0.6977, 0.6771, 0.3226], ["O", 0.4555, 0.561, 0.7064], ["B", 0.3803, 0.641, 0.7297], ["O", 0.1788, 0.0197, 0.8748], ["Hf", 0.9692, 0.5884, 0.666], ["Hf", 0.5893, 0.4113, 0.9668], ["B", 0.2431, 0.0914, 0.3224], ["O", 0.6328, 0.3994, 0.6215], ["O", 0.2498, 0.8529, 0.7869], ["B", 0.5696, 0.2264, 0.0885], ["O", 0.2493, 0.1342, 0.0151], ["B", 0.2172, 0.5851, 0.523], ["O", 0.2861, 0.3418, 0.7036], ["O", 0.2346, 0.2999, 0.1312], ["B", 0.1747, 0.6044, 0.7437], ["B", 0.8765, 0.8113, 0.8369], ["O", 0.1876, 0.6586, 0.4436], ["Hf", 0.2891, 0.7871, 0.122], ["O", 0.3803, 0.4408, 0.3361], ["O", 0.5125, 0.3242, 0.0895], ["O", 0.4166, 0.6346, 0.3089], ["O", 0.835, 0.9643, 0.3284], ["O", 0.5761, 0.943, 0.0921], ["B", 0.7205, 0.7406, 0.9463], ["O", 0.8631, 0.7168, 0.7642], ["O", 0.5388, 0.9417, 0.6036], ["B", 0.6461, 0.4291, 0.3207], ["O", 0.5139, 0.3424, 0.83], ["O", 0.7368, 0.3659, 0.8606], ["B", 0.1764, 0.9442, 0.7894], ["O", 0.2009, 0.3785, 0.3946], ["O", 0.1005, 0.2651, 0.6938], ["O", 0.5395, 0.7806, 0.383], ["O", 0.2458, 0.1832, 0.5858], ["O", 0.9183, 0.2367, 0.0549], ["B", 0.455, 0.5256, 0.3127], ["B", 0.0016, 0.314, 0.7165], ["O", 0.9939, 0.2778, 0.2362], ["O", 0.4906, 0.5469, 0.9721], ["Hf", 0.4456, 0.3947, 0.6932], ["B", 0.7414, 0.1586, 0.6093], ["B", 0.5819, 0.3656, 0.5191], ["O", 0.4738, 0.3316, 0.5338], ["B", 0.0873, 0.9676, 0.3727], ["B", 0.7563, 0.4986, 0.1641], ["Hf", 0.1008, 0.4006, 0.2634], ["O", 0.6456, 0.7669, 0.028], ["O", 0.0239, 0.5341, 0.3161], ["O", 0.5622, 0.5003, 0.2834], ["O", 0.1994, 0.9888, 0.3629], ["B", 0.8044, 0.6675, 0.2763], ["O", 0.9599, 0.4134, 0.6586], ["O", 0.6586, 0.0318, 0.2539], ["B", 0.6514, 0.7547, 0.3962], ["B", 0.2464, 0.4119, 0.0866], ["O", 0.8187, 0.5966, 0.1871], ["O", 0.1502, 0.7493, 0.2009], ["O", 0.2286, 0.1148, 0.2109], ["O", 0.0735, 0.6131, 0.7972], ["B", 0.7791, 0.6345, 0.7869], ["B", 0.6546, 0.8589, 0.0982], ["O", 0.9482, 0.6883, 0.5364], ["B", 0.2436, 0.1835, 0.1189], ["B", 0.4335, 0.9866, 0.5877], ["O", 0.7983, 0.5453, 0.717], ["O", 0.4181, 0.0864, 0.5338], ["O", 0.5272, 0.1314, 0.1413], ["O", 0.1007, 0.9564, 0.7007], ["Hf", 0.8104, 0.2257, 0.9318], ["O", 0.8129, 0.8108, 0.9321], ["Hf", 0.8836, 0.8326, 0.4754], ["O", 0.7991, 0.2458, 0.5695], ["B", 0.6391, 0.9901, 0.6275], ["B", 0.2957, 0.4392, 0.4139], ["O", 0.7045, 0.6502, 0.8718], ["O", 0.7415, 0.8659, 0.177], ["O", 0.0135, 0.0563, 0.3497], ["O", 0.7176, 0.8086, 0.4739], ["O", 0.6935, 0.0665, 0.557], ["B", 0.4573, 0.7438, 0.3085], ["O", 0.171, 0.4827, 0.1355], ["B", 0.9119, 0.0502, 0.2971], ["B", 0.3823, 0.5517, 0.0076], ["O", 0.741, 0.424, 0.2557], ["B", 0.3208, 0.1451, 0.5075], ["O", 0.9221, 0.9225, 0.6121], ["B", 0.7423, 0.954, 0.2526], ["O", 0.2999, 0.1598, 0.3936], ["O", 0.1531, 0.5854, 0.6255], ["O", 0.7831, 0.064, 0.8878], ["O", 0.95, 0.8923, 0.8103], ["B", 0.7305, 0.061, 0.7884], ["O", 0.4064, 0.818, 0.2373], ["O", 0.9212, 0.2712, 0.7885], ["B", 0.9328, 0.2129, 0.1663], ["O", 0.8924, 0.7314, 0.3194], ["O", 0.3974, 0.7504, 0.695], ["O", 0.7205, 0.476, 0.0603], ["O", 0.2628, 0.9293, 0.0365], ["Hf", 0.782, 0.3642, 0.698], ["O", 0.3414, 0.9329, 0.6322], ["O", 0.3011, 0.5066, 0.5121], ["B", 0.3308, 0.8435, 0.705], ["O", 0.6859, 0.9689, 0.734], ["O", 0.6418, 0.3723, 0.4207], ["B", 0.2132, 0.2666, 0.6604], ["O", 0.3256, 0.4466, 0.0128], ["O", 0.045, 0.8638, 0.4016], ["O", 0.8811, 0.1145, 0.2081], ["B", 0.2332, 0.0237, 0.979], ["O", 0.6692, 0.2241, 0.0255], ["Hf", 0.0675, 0.6928, 0.3307], ["B", 0.9904, 0.9253, 0.7041], ["O", 0.3335, 0.6518, 0.0407], ["O", 0.7214, 0.1661, 0.7294]]}, "structure_after_r2scan": {"lattice_angstrom": [[12.119, -0.008, 0.133], [-0.008, 11.72, -0.076], [0.133, -0.076, 11.436]], "sites_fractional": [["O", 0.2557, 0.6082, 0.7931], ["B", 0.5936, 0.0361, 0.1672], ["O", 0.7111, 0.6723, 0.3237], ["O", 0.4338, 0.5512, 0.7265], ["B", 0.3539, 0.6286, 0.7301], ["O", 0.1957, 0.0216, 0.8668], ["Hf", 0.9639, 0.5909, 0.6563], ["Hf", 0.5981, 0.4108, 0.972], ["B", 0.2523, 0.0951, 0.3262], ["O", 0.6229, 0.3992, 0.6265], ["O", 0.2307, 0.846, 0.7645], ["B", 0.577, 0.2267, 0.0933], ["O", 0.2704, 0.1343, 0.0104], ["B", 0.2118, 0.5866, 0.5229], ["O", 0.2884, 0.3268, 0.7217], ["O", 0.2377, 0.3032, 0.1241], ["B", 0.1557, 0.6003, 0.7481], ["B", 0.88, 0.8058, 0.8397], ["O", 0.1915, 0.67, 0.4493], ["Hf", 0.2971, 0.7901, 0.1253], ["O", 0.3846, 0.4415, 0.334], ["O", 0.5263, 0.3277, 0.1046], ["O", 0.4187, 0.6382, 0.3196], ["O", 0.8392, 0.9762, 0.334], ["O", 0.5852, 0.9382, 0.0999], ["B", 0.7261, 0.7339, 0.9518], ["O", 0.8591, 0.7194, 0.7556], ["O", 0.5225, 0.9358, 0.6249], ["B", 0.6421, 0.4328, 0.3205], ["O", 0.5171, 0.3318, 0.842], ["O", 0.7371, 0.3654, 0.8512], ["B", 0.1733, 0.9472, 0.7798], ["O", 0.2055, 0.3744, 0.3782], ["O", 0.0998, 0.2866, 0.689], ["O", 0.5531, 0.7805, 0.3759], ["O", 0.2369, 0.1929, 0.5745], ["O", 0.9146, 0.2368, 0.039], ["B", 0.4571, 0.5288, 0.3161], ["B", 0.9948, 0.3177, 0.703], ["O", 0.9903, 0.2897, 0.2212], ["O", 0.5035, 0.5482, 0.9815], ["Hf", 0.4418, 0.3841, 0.7092], ["B", 0.7262, 0.1474, 0.6155], ["B", 0.572, 0.3649, 0.5219], ["O", 0.4669, 0.3305, 0.5391], ["B", 0.0846, 0.9821, 0.3734], ["B", 0.7646, 0.499, 0.1643], ["Hf", 0.1014, 0.4057, 0.2539], ["O", 0.6544, 0.7587, 0.0397], ["O", 0.0348, 0.5403, 0.3224], ["O", 0.5633, 0.5078, 0.2853], ["O", 0.194, 0.0023, 0.3706], ["B", 0.8166, 0.6666, 0.2763], ["O", 0.9502, 0.4145, 0.6432], ["O", 0.6672, 0.0402, 0.2583], ["B", 0.6609, 0.7539, 0.3936], ["B", 0.2523, 0.4153, 0.0796], ["O", 0.8346, 0.5912, 0.1869], ["O", 0.1597, 0.7543, 0.2058], ["O", 0.2379, 0.1224, 0.213], ["O", 0.0542, 0.6106, 0.7993], ["B", 0.7759, 0.6375, 0.7764], ["B", 0.6621, 0.8546, 0.1088], ["O", 0.9578, 0.6997, 0.5296], ["B", 0.255, 0.1869, 0.1158], ["B", 0.4237, 0.983, 0.5961], ["O", 0.7918, 0.5505, 0.6983], ["O", 0.413, 0.0948, 0.5696], ["O", 0.5349, 0.1293, 0.1425], ["O", 0.092, 0.9722, 0.7014], ["Hf", 0.8071, 0.2184, 0.9178], ["O", 0.8195, 0.801, 0.9401], ["Hf", 0.8829, 0.8435, 0.4749], ["O", 0.7766, 0.2356, 0.5666], ["B", 0.6244, 0.979, 0.64], ["B", 0.2946, 0.4374, 0.4065], ["O", 0.7055, 0.649, 0.8684], ["O", 0.7467, 0.8675, 0.1874], ["O", 0.0142, 0.0703, 0.3456], ["O", 0.7219, 0.8124, 0.474], ["O", 0.674, 0.056, 0.5648], ["B", 0.4635, 0.7461, 0.3121], ["O", 0.1723, 0.4864, 0.1215], ["B", 0.9146, 0.0611, 0.2956], ["B", 0.3956, 0.5532, 0.0118], ["O", 0.7389, 0.4284, 0.2587], ["B", 0.3258, 0.1471, 0.5159], ["O", 0.9158, 0.9328, 0.6191], ["B", 0.7479, 0.9615, 0.2594], ["O", 0.3265, 0.1463, 0.3956], ["O", 0.1419, 0.5797, 0.6253], ["O", 0.7844, 0.0469, 0.895], ["O", 0.9573, 0.8835, 0.8157], ["B", 0.7281, 0.0419, 0.7967], ["O", 0.4103, 0.8211, 0.2436], ["O", 0.9149, 0.2656, 0.7698], ["B", 0.9313, 0.2191, 0.1541], ["O", 0.8989, 0.7366, 0.3169], ["O", 0.3641, 0.7277, 0.6673], ["O", 0.7304, 0.4772, 0.0571], ["O", 0.2754, 0.9282, 0.0306], ["Hf", 0.7762, 0.3683, 0.6855], ["O", 0.331, 0.917, 0.6047], ["O", 0.2893, 0.5037, 0.5094], ["B", 0.309, 0.8284, 0.6785], ["O", 0.678, 0.9516, 0.7427], ["O", 0.6314, 0.3715, 0.42], ["B", 0.2108, 0.2693, 0.6632], ["O", 0.3396, 0.448, 0.0137], ["O", 0.0418, 0.8779, 0.4012], ["O", 0.8834, 0.1211, 0.2027], ["B", 0.2498, 0.0237, 0.9723], ["O", 0.6719, 0.2241, 0.0217], ["Hf", 0.0715, 0.702, 0.3383], ["B", 0.9877, 0.9309, 0.7082], ["O", 0.3453, 0.6543, 0.0419], ["O", 0.7201, 0.1496, 0.7406]]}, "run_times": ["r²SCAN and HSE06 on the channel's crystal in our DFT code (4 atoms): 11 s on 16 vCPUs (Intel Xeon).", "melt, quench and vibrations of the glass with PET-MAD, 6 runs (117 atoms): 2,475 to 3,810 s each on 4 vCPUs (AMD EPYC).", "r²SCAN relaxation of the glass in our DFT code, 6 runs (117 atoms): 193 to 796 s each on 16 vCPUs (AMD EPYC).", "levels of the glass in our DFT code, once with HSE06 and twice with dielectric-dependent PBE0, 6 runs (117 atoms): 282 to 565 s each on 16 vCPUs (AMD EPYC, Intel Xeon).", "melt and quench of the insulator on the channel with PET-MAD, 10 runs (307 atoms): 824 to 2,450 s each on 16 vCPUs (AMD EPYC, Intel Xeon).", "r²SCAN relaxation of the stack in our DFT code, 10 runs (397 atoms): 597 to 1,536 s each on 16 vCPUs (Intel Xeon)."]}